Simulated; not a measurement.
{"series": "Exchange of hydroxide, oxide or water for C₂H₅NO₂, to give Ti(IV) with n × glycinate, at a net charge of +2", "what_changes": "the number of ligands, n", "about": "These values are gathered from the members' own records, and the series may have further members that aren't given here. A pair of members is compared in the methods that have both. The methods disagree on it if two put it in opposite orders, each by more than any stated margin, and it's otherwise too close to tell if one is within that margin. Signs are counted likewise. A percentage is null where the mean size is within the margin. Agreement between methods doesn't show that they're right.", "quantities": [{"quantity": "log₁₀ K of exchange, with 12 outer waters", "methods_and_checks": ["Single points in def2-TZVPD and SMD water, with any CCSD(T) in a local approximation (DLPNO) and near its basis limit, on B3LYP-D4's structures and vibrations of the lowest forms that a learned potential proposed, at 25 °C. Any CCSD(T) has ωB97M-V's outer waters. All methods share their arrangements, which scatter by about 6 kJ/mol a solute, so small differences between members may be chance. We found too few measured constants of this sort to check it. As a rough guide, this is the check of our binding constants. Against 553 binding constants that were measured, or follow from measured constants, ωB97M-V's values with 12 outer waters were 2.5 powers of ten off on average (50% of their mean size), with a mean error of +1.8.", {"for": ["n = 1"], "about": "The local approximation can err more for a metal's oxo ions than for other species. On seven such reactions it was within 0.04 eV of canonical CCSD(T) for four, and off by 1.0, 2.2 and 2.3 powers of ten for the rest, the last being for HMnO₄'s pKa with no outer waters, which it puts at −2.0 against the canonical −4.3 (about 50% off)."}], "members": [{"member": "n = 1", "note": "[TiO(H₂O)₅]²⁺ + C₂H₅NO₂ ⇌ [TiO(C₂H₅NO₂)(H₂O)₄]²⁺ + H₂O.", "ωB97M-V": 2.5, "PBE0-D3(BJ)": 2.1, "r²SCAN-D4": 2.7, "CCSD(T)": 2.1}, {"member": "n = 2", "note": "[TiO(C₂H₅NO₂)(H₂O)₄]²⁺ + C₂H₅NO₂ ⇌ [TiO(C₂H₅NO₂)₂(H₂O)₃]²⁺ + H₂O.", "ωB97M-V": -0.1, "PBE0-D3(BJ)": -0.1, "r²SCAN-D4": -1.3}], "agreement": {"margin": 0.5, "all methods": {"on_each_member's_sign": {"agree": 1, "disagree": 0, "too_close_to_tell": 1}, "on_each_pair's_order": {"agree": 1, "disagree": 0}}, "PBE0-D3(BJ) against ωB97M-V": {"on_each_member's_sign": {"agree": 1, "disagree": 0, "too_close_to_tell": 1}, "on_each_pair's_order": {"agree": 1, "disagree": 0}, "mean_difference": -0.2, "mean_absolute_difference_as_percent_of_the_mean_size": 15.4, "mean_absolute_difference_in_changes_between_members_as_percent_of_their_mean_size": 15.4}, "r²SCAN-D4 against ωB97M-V": {"on_each_member's_sign": {"agree": 1, "disagree": 0, "too_close_to_tell": 1}, "on_each_pair's_order": {"agree": 1, "disagree": 0}, "mean_difference": -0.5, "mean_absolute_difference_as_percent_of_the_mean_size": 53.8, "mean_absolute_difference_in_changes_between_members_as_percent_of_their_mean_size": 53.8}}}, {"quantity": "log₁₀ K of exchange, with no outer waters", "methods_and_checks": ["Single points in def2-TZVPD and SMD water, with any CCSD(T) in a local approximation (DLPNO) and near its basis limit, on B3LYP-D4's structures and vibrations of the lowest forms that a learned potential proposed, at 25 °C. Each species' form was chosen by ωB97M-V, allowing for outer waters, and so needn't be its lowest without them, or in another method. We found too few measured constants of this sort to check it. As a rough guide, this is the check of our binding constants. Against 553 binding constants that were measured, or follow from measured constants, ωB97M-V's values with no outer waters were 9.3 powers of ten off on average (185% of their mean size), with a mean error of +9.3.", {"for": ["n = 1"], "about": "The local approximation can err more for a metal's oxo ions than for other species. On seven such reactions it was within 0.04 eV of canonical CCSD(T) for four, and off by 1.0, 2.2 and 2.3 powers of ten for the rest, the last being for HMnO₄'s pKa with no outer waters, which it puts at −2.0 against the canonical −4.3 (about 50% off)."}], "members": [{"member": "n = 1", "note": "[TiO(H₂O)₅]²⁺ + C₂H₅NO₂ ⇌ [TiO(C₂H₅NO₂)(H₂O)₄]²⁺ + H₂O.", "ωB97M-V": 4.3, "PBE0-D3(BJ)": 5.0, "r²SCAN-D4": 4.9, "LC-ωPBE-D3(BJ)": 4.5, "CCSD(T)": 3.9}, {"member": "n = 2", "note": "[TiO(C₂H₅NO₂)(H₂O)₄]²⁺ + C₂H₅NO₂ ⇌ [TiO(C₂H₅NO₂)₂(H₂O)₃]²⁺ + H₂O.", "ωB97M-V": 7.5, "PBE0-D3(BJ)": 7.8, "r²SCAN-D4": 8.3, "LC-ωPBE-D3(BJ)": 7.4}], "agreement": {"margin": 0.5, "all methods": {"on_each_member's_sign": {"agree": 2, "disagree": 0}, "on_each_pair's_order": {"agree": 1, "disagree": 0}}, "PBE0-D3(BJ) against ωB97M-V": {"on_each_member's_sign": {"agree": 2, "disagree": 0}, "on_each_pair's_order": {"agree": 1, "disagree": 0}, "mean_difference": 0.5, "mean_absolute_difference_as_percent_of_the_mean_size": 8.5, "mean_absolute_difference_in_changes_between_members_as_percent_of_their_mean_size": 12.5}, "r²SCAN-D4 against ωB97M-V": {"on_each_member's_sign": {"agree": 2, "disagree": 0}, "on_each_pair's_order": {"agree": 1, "disagree": 0}, "mean_difference": 0.7, "mean_absolute_difference_as_percent_of_the_mean_size": 11.9, "mean_absolute_difference_in_changes_between_members_as_percent_of_their_mean_size": 6.3}, "LC-ωPBE-D3(BJ) against ωB97M-V": {"on_each_member's_sign": {"agree": 2, "disagree": 0}, "on_each_pair's_order": {"agree": 1, "disagree": 0}, "mean_difference": 0.05, "mean_absolute_difference_as_percent_of_the_mean_size": 2.5, "mean_absolute_difference_in_changes_between_members_as_percent_of_their_mean_size": 9.4}}}, {"quantity": "the product's shortest bond from the centre to that ligand, in Å", "methods_and_checks": ["B3LYP-D4 in C-PCM water, with no outer waters. Each species' form was chosen by ωB97M-V, allowing for outer waters, and so needn't be its lowest without them, or in another method."], "members": [{"member": "n = 1", "note": "In [TiO(C₂H₅NO₂)(H₂O)₄]²⁺.", "B3LYP-D4": 1.93}, {"member": "n = 2", "note": "In [TiO(C₂H₅NO₂)₂(H₂O)₃]²⁺.", "B3LYP-D4": 2.002}]}]}